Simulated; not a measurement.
{"formula": "CaGaSn", "space_group": "P6_3/mmc", "property": "Seebeck coefficient against doping and temperature", "of": {"carriers": "holes"}, "method": {"name": "Boltzmann equation at a constant relaxation time, on HSE06's bands with spin–orbit coupling, as our own script fitted them to its levels and r²SCAN's", "program": "The DFT code and BoltzTraP2 26.3.1", "known_error": "In our tests on five undoped semimetals at 300 K, it had the wrong sign in two, and missed the measured coefficients by 8 to 79 μV/K, while it gave another, Fe₂VAl, a false gap of about 1 eV. In later tests with the DFT code on ScAs and WSi₂, whose bands overlap by over 1 eV, it had the right signs, and missed their small coefficients by up to 7 μV/K. Our only test on a doped crystal whose bands overlap by over 0.1 eV in r²SCAN was Cu₃SbSe₄, which is really a semiconductor, and there it missed measured coefficients by up to 370 μV/K. Our checks add no k-points between the lines that a note describes, so a value can occasionally be off by several times what they show, above all where many bands cross near an edge, as in a supercell."}, "notes": ["Each mass is that of one parabolic band with as many holes and the same conductivity or Seebeck coefficient. Those are of the holes alone, and count the undoped crystal's own among them.", "The values without an axis are for grains of all orientations side by side.", "While one sign of carrier conducts, the coefficient depends on how the relaxation time changes with energy, and not on its length. The second set of values has scattering in proportion to the density of states, which in doped crystals missed measurements by more, nearly always falling short, and sometimes had the wrong sign. Among undoped semimetals it had the measured sign in CoSi, NbP, NbAs, TaAs and ScAs, but on r²SCAN's bands not in Fe₂VAl.", "Doping only moves the Fermi level in the static crystal's bands, which is crude at 10²¹ per cm³. Phonon drag and polarons are left out, and whether the crystal can be so doped or so heated isn't calculated."], "caution": "Some of these results are doubtful; see the notes after them.", "values": {"net_doping_per_cm3": [1e+18, 1e+19, 1e+20, 1e+21], "seebeck_coefficient_microvolt_per_K": {"300 K": [-12, -11, -7, 10], "600 K": [-24, -23, -20, 17], "900 K": [-34, -34, -29, 20]}, "seebeck_coefficient_with_scattering_by_density_of_states_microvolt_per_K": {"300 K": [19, 18, 15, 1], "600 K": [23, 22, 19, 0], "900 K": [24, 23, 21, -2]}, "seebeck_coefficient_by_axis_microvolt_per_K": {"a": {"300 K": [-13, -13, -9, 11], "600 K": [-29, -28, -22, 21], "900 K": [-41, -40, -34, 28]}, "c": {"300 K": [null, null, null, null], "600 K": [null, null, null, 10], "900 K": [-23, -23, -23, 6]}}, "conductivity_over_relaxation_time_1e18_per_ohm_m_s": {"300 K": [65, 64, null, 62], "600 K": [67, 66, 64, 64], "900 K": [69, 68, 66, 65]}, "conductivity_over_relaxation_time_by_axis_1e18_per_ohm_m_s": {"a": {"300 K": [57, 56, 54, 61], "600 K": [59, 59, 57, 62], "900 K": [63, 62, 60, 64]}, "c": {"300 K": [null, null, null, 65], "600 K": [null, null, null, 66], "900 K": [81, 80, 78, 67]}}, "undoped_seebeck_coefficient_microvolt_per_K": {"300 K": -12, "600 K": -24, "900 K": -34}, "undoped_seebeck_coefficient_with_scattering_by_density_of_states_microvolt_per_K": {"300 K": 19, "600 K": 23, "900 K": 24}, "undoped_seebeck_coefficient_by_axis_microvolt_per_K": {"a": {"300 K": -13, "600 K": -29, "900 K": -41}, "c": {"300 K": null, "600 K": null, "900 K": -23}}, "undoped_conductivity_over_relaxation_time_1e18_per_ohm_m_s": {"300 K": 65, "600 K": 67, "900 K": 69}, "undoped_conductivity_over_relaxation_time_by_axis_1e18_per_ohm_m_s": {"a": {"300 K": 57, "600 K": 59, "900 K": 63}, "c": {"300 K": null, "600 K": null, "900 K": 81}}, "undoped_carriers_of_each_sign_per_cm3": {"300 K": 3.5e+20, "600 K": 3.7e+20, "900 K": 4e+20}, "fermi_level_below_the_valence_band_top_eV": {"300 K": [0.64, 0.64, 0.67, 1.04], "600 K": [0.65, 0.65, 0.68, 1.04], "900 K": [0.67, 0.67, 0.7, 1.03]}, "conductivity_mass_in_electron_masses": {"300 K": [null, null, null, 0.45], "600 K": [0.31, 0.31, 0.32, 0.46], "900 K": [0.33, 0.33, 0.34, 0.46]}, "seebeck_mass_in_electron_masses": {"300 K": [null, null, 0.25, null], "600 K": [0.22, 0.22, null, 0.37], "900 K": [0.23, 0.23, 0.24, 0.37]}, "highest_power_factor_over_relaxation_time_1e10_W_per_m_K2_s": {"300 K": null, "600 K": 1.8, "900 K": 2.6}, "doping_at_that_power_factor_per_cm3": {"300 K": null, "600 K": 1e+21, "900 K": 1e+21}, "seebeck_coefficient_at_that_power_factor_microvolt_per_K": {"300 K": null, "600 K": 17, "900 K": 20}, "overlap_of_these_bands_eV": 1.0}, "structure": {"cell": {"a": 4.468, "c": 17.753}, "sites": [["Ca", "2a", 0, 0, 0], ["Ca", "2b", 0, 0, 0.25], ["Ga", "4f", "1/3", "2/3", 0.1665], ["Sn", "4f", "1/3", "2/3", 0.6146]], "relaxed_in": "r²SCAN", "starting_structure": "a calculated one from the Materials Project"}, "ground_state": {"method": "r²SCAN", "program": "dft", "energy_above_hull_meV_per_atom": 0, "magnetic_order": "none"}, "notes_on_the_results": {"notes": ["The bands are r²SCAN's, corrected by a fit to HSE06's own levels at 34 k-points. Near the edges the fit misses a point that is left out of it by about 6 meV, on average.", "The bands have an overlap of 1.00 eV, against an overlap of 0.86 eV in r²SCAN with spin–orbit coupling. A narrow gap or an overlap can change much with the method, and these results with it. HSE06 was made self-consistent on a thin k-mesh, which can widen a narrow gap by about 0.05 eV.", "The sums count the calculated bands' states within 1.2 eV of the band edges, with BoltzTraP2's limit on the Fermi function's argument (fd._FD_XMAX) set to 60. For the second set, our script finds the mean squared velocity at each energy in bins of 0.005 meV, on up to eight randomly shifted k-meshes.", "BoltzTraP2 interpolated the bands from 2,268 k-points that symmetry leaves distinct, and misses further points in and around the overlap by about 2 meV. The crystal's lattice planes lie up to 17.8 Å apart, so each k-point near a band edge was put on a line of 12 across the zone, at right angles to those planes. As a check, the sums were repeated with lines of half as many, and with a Fourier series that is smoother from one line to the next, and on a coarser mesh of the interpolated bands, each time with other random shifts. That changes the given tables of Seebeck coefficients and conductivities by 5% or less, with a coefficient's size taken as at least 86 μV/K and at most 500. Any that it changes by over 5%, or doesn't give, is null, as is an axis's coefficient wherever its conductivity is. So is any mass or power factor that rests on one, or itself changes by over 10%, or whose best doping isn't settled.", "If the real crystal has a gap, even HSE06 may leave it too narrow or closed, since the structure was relaxed without one, which can move the bonds that set it.", "The undoped crystal's own electrons and holes change the coefficient by 10 μV/K or more up to 10²⁰ per cm³ at 300 K, up to 10²⁰ at 600 K and up to 10²¹ at 900 K, and the second set's often at heavier doping and lower temperature too. Those values, of which some even have their sign reversed, hang on the overlap, and on giving electrons and holes the same relaxation time.", "The undoped values hang on the overlap, and the coefficient above all on the assumption that electrons and holes have the same relaxation time. At 300, 600 and 900 K the two sets disagree even in its sign, so the bands alone don't settle it.", "The highest power factor is sought among the dopings of 10¹⁷ to 10²¹ per cm³ that give the coefficient the carriers' own sign, and leave the Fermi level within 0.5 eV of the overlap. At 600 and 900 K it is still rising at one of those limits. At 600 and 900 K its coefficient is under 100 μV/K in size, so the carriers' own conduction of heat would leave a poor thermoelectric."]}, "run_times": {"this_property": ["r²SCAN+SOC single point with band energies, 30 runs (12 atoms, 243 k-points): from 18 s (bands at 7 k-points) to 7.6 min (bands at 92 k-points) on 16 vCPUs, summing to 50 min.", "Gaussian-process model of a hybrid's correction to the bands, 3 runs: 2 s each on 4 vCPUs (AMD EPYC), summing to 6 s.", "HSE06+SOC single point with band energies, 3 runs (12 atoms, 16 k-points, light settings): from 8.3 min (bands at 9 k-points) to 11 min (bands at 12 k-points) on 32 vCPUs (AMD EPYC), summing to 29 min.", "BoltzTraP2, band interpolation and Boltzmann transport, 4 runs (12 atoms, 21 bands): from 94 s to 3.4 min (both of those: 2,268 irreducible k-points) on 4 vCPUs (AMD EPYC), summing to 11 min.", "Together these used 29 vCPU-hours."]}}